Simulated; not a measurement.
{"formula": "Y4C2P", "space_group": "Cmcm", "property": "magnetic ground state among collinear orders", "method": {"name": "r²SCAN", "program": "dft", "known_error": "On metals with no moment on V to Ni or in an f shell in our tests, it told rightly whether a magnet has a net moment or is an antiferromagnet in 4 of 7, gave moments to 7 of 18 that have no magnetic order, and made weak magnets' moments several times too large. Its competing phases and elements may have used any of our builds. Put on one zero, their energies agreed within 0.13 meV per atom in nine of ten, but about one magnetic run in fifty ended in another state."}, "notes": ["The moments are spins alone, and a site's is that within a sphere whose radius is about 0.4 of its atom's shortest bond.", "A label such as Y2 counts that element's sites, in the structure's order."], "caution": "Some of these results are doubtful; see the notes after them.", "structure": {"cell": {"a": 3.741, "b": 12.077, "c": 12.362}, "sites": [["Y", "4a", 0, 0, 0], ["Y", "4c", 0, 0.4395, 0.25], ["Y", "8f", 0, 0.2657, 0.6097], ["C", "8f", 0, 0.3648, 0.0601], ["P", "4c", 0, 0.1109, 0.25]], "relaxed_in": "r²SCAN", "starting_structure": "a calculated one from the Alexandria database"}, "values": {"magnetic_order": "antiferromagnetic", "kind_of_order_is_decided_in_this_method": true, "net_moment_μB_per_formula_unit": 0.0, "site_moments_μB": {"Y2": [0.1, -0.1], "Y3": [0.03, -0.03], "C": [0.01, -0.01], "P": [0.01, -0.01]}, "list_of_orders": [{"order": "the ground state's order (spins opposed in none of the Y2–Y2 pairs at 6.32 Å and all at 6.35 Å)", "energy_meV_per_magnetic_atom": -2.2}, {"order": "spins opposed in none of the Y2–Y2 pairs at 6.32 Å and half at 6.35 Å", "energy_meV_per_magnetic_atom": -0.1}, {"order": "parallel spins", "energy_meV_per_magnetic_atom": 0}, {"order": "spins opposed in all of the Y2–Y2 pairs at 6.32 Å and none at 6.35 Å", "energy_meV_per_magnetic_atom": 2.7}]}, "ground_state": {"method": "r²SCAN", "program": "dft", "energy_above_hull_meV_per_atom": 0}, "notes_on_the_results": {"notes": ["By their coarse meshes of k-points, the list's energies can be several meV off.", "Spins are parallel out to 6.32 Å, and opposed in all of the Y2–Y2 pairs at 6.35 Å and in all at 7.37 Å. Each spin is spread over several atoms or lies between them. The spin density's absolute value adds up to 0.86 μB per formula unit, and the moments within atomic spheres, without their signs, to 0.17. The state that counts as parallel spins has a net moment of 0.97 μB per formula unit. DFT often gives a metal weak moments that the real one lacks, so this one's may not be real.", "This is the lowest state found from 17 collinear starts. The list's distances and energies, per magnetic atom, are from rougher runs with fewer k-points, on the structure relaxed from parallel spins. With the full k-points, and relaxed only where that promised a gain, this state lies 4.4 meV per magnetic atom below parallel spins. Relaxing this order promised next to no gain, so its structure is the one to which the parallel start relaxed. Most of the moment lies outside the spheres of the atoms that count as magnetic, so these energies aren't couplings between those atoms' spins. The list leaves out the starts that lost their opposed spins, or that were compared only on other k-points, and some higher states. On the structure relaxed from parallel spins, this order lies 4.4 meV per magnetic atom below them with the full k-points, and 3.9 below them with a finer mesh. The atoms that count as magnetic here are 1/4 of the Y."]}}